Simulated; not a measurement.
{"step": "RuCp2* + O* → Ru(Cp)* + cyclo[CH(O)CHCHCHCH]*", "covered_by": "O*, 16 in the cell, or 10.1 a nm²", "abbreviations": {"Cp": "cyclopentadienyl, C5H5"}, "face": "Ru(0001)", "about": "Part of a network of reactions for the thermal atomic layer deposition of Ru on itself. The slab was cut from the crystal at rev-vdW-DF2's lattice (a = 2.711, c = 4.276 Å), and is 6.4 Å thick, with its lowest 50% of atoms held. In rev-vdW-DF2's tests of this slab with Cl, CO and an adatom, a finer k-mesh than the energies' moved an energy of adsorption by up to 0.01 eV (0.5%), a wider cell (where the site was the same) by 0.01 eV (0.6%), and more held layers by 0.07 eV (3.3%), where the percentages are of those energies' mean size.", "method": "Plane-wave PAW DFT in our DFT code. rev-vdW-DF2 made the structures and vibrations, from starts that learned potentials proposed, and r²SCAN+rVV10, optB88-vdW and RPBE are single points on those structures. optB88-vdW is close kin to rev-vdW-DF2, so their agreement shows little. RPBE has no dispersion, so it binds large fragments too weakly, to the slab and to each other. A star marks what is adsorbed. Energies are electronic, with no zero-point energy unless they say so. PET-MAD ran with D3 dispersion. The slab is Ru100, with its lowest 50 atoms held, in a cell of 1.59 nm² by 27.5 Å, with a dipole correction. Its k-mesh is 2×2 shifted for structures and 3×3 shifted for energies, which are extrapolated from a Gaussian smearing of 0.2 eV. Each energy had a search for lower electronic states. rev-vdW-DF2's also tested for a magnet, and the other methods have spin only where it found one. In a bond or a structure the slab's atoms are marked (s) and the layer's (l), and z is from the slab's highest atom under the layer alone. Atoms count as bonded within 1.22 times the sum of their covalent radii plus 0.1 Å, and hollows of different stacking aren't told apart. Wavenumbers are with the slab held still, so by the reduced mass the stretch of a bond to one of its atoms is too low, by up to about half where that atom is much the lighter. The layer is held still too, so the stretch of a heavy atom's bond to one of its light atoms can be several times too low. The layer's copies are spectators, and whatever the equation names is added to them. Every structure has that same count, which stay whole on the slab but are arranged anew, and its energy is taken against the layer alone, as its own search arranged it, which needn't be the lowest way. What is added can squeeze the spectators into the rest of a small cell, which can cost more than on a wide face at this coverage. Only a metal atom that is added, bare or in a complex, may bond to spectators, and not if one of its ligands is their like. Any other bond to one counts as another species, and so as another step. Whether such a layer would form, or last at a process's temperature, isn't tested here. Each reactant and product is at its lowest found, in a cell of its own with the whole layer. But RuCp2* was sought by landing the free molecule, so a lower form may lie behind a barrier. A path may pass through such a form, and the values still count from the given one.", "the_layer_alone_in_rev-vdW-DF2": {"copies_by_their_bonds": {"O to 3 Ru": 16}}, "search": "The learned potential PET-MAD began 64 scans, and refined the lowest.", "known_errors": ["Against 15 barriers of small molecules on Ru, Rh, Ir and NiAl, derived from measurements (three are those of functionals that match molecular beams, one of them RPBE), the mean absolute error was 0.41 eV (46% of the mean size) in rev-vdW-DF2, 0.50 (55%) in r²SCAN+rVV10, 0.35 (39%) in optB88-vdW and 0.16 (18%) in RPBE. On average rev-vdW-DF2 put the 7 from the gas 0.56 eV (77%) too low, the 5 splittings on the surface 0.29 eV (31%) too low and the 3 recombinations 0.28 eV (22%) too high. In rev-vdW-DF2, 29 differences between them of over 0.2 eV (0.87 on average) were 58% off, and 86% had the right sign. So rev-vdW-DF2 missed our pass mark (0.2 eV and 25%, with differences under 50% off and 85% right in sign). RPBE met it. Trends between faces are barely tested. No measured case had a halogen, a precursor or a large ligand, or was on Mo or a silicide.", "In all 26 whole reactions that were checked against tabulated enthalpies (of metal halides, carbonyls and RuO₄), all four methods put the way from the gaseous precursor to the film too far uphill, by a mean 1.6 to 1.9 eV a molecule (47% to 57% of the mean size). Their spread doesn't show this error, and how it's shared among the steps is unknown.", "That check is of clean faces. Among spectators only two values were checked, water's binding among O on Ru and CO's barrier to burning among O on Rh (with 0.44 of a layer, against the measured 0.5), and the mean absolute error was 0.18 eV (20% of the mean size) in rev-vdW-DF2, 0.33 (37%) in r²SCAN+rVV10, 0.18 (21%) in optB88-vdW and 0.27 (30%) in RPBE. These are too few for a pass.", "A lower arrangement may exist. A fragment that is no step's reactant has seldom had such a start.", "Of 161 random states and tops on covered faces, a search twice as long from another seed found one lower by over 0.1 eV for 29 (18%), by 1.12 eV at most, and only a higher one for 25. It found one for 1 of the 2 that had none.", "In 14 random cases with no spin in the narrower cells, VASP's r²SCAN+rVV10 gave the saddles' heights over their two ends within 0.008 eV of this program's on average (1.0% of their mean size), and 0.04 eV at worst."], "outcome": "Its barrier is unknown, which doesn't show that the step is slow. DFT converged no saddle on the lowest proposed path, and gave no sound estimate of its top.", "run_times": ["a search for a fragment's layers with the learned potential PET-MAD (137 atoms): 3,325 s on 16 vCPUs (AMD EPYC).", "anneals by molecular dynamics, and relaxations with a learned potential, and not DFT (116 atoms): 103 s on one shared H100.", "relaxations with a learned potential, and not DFT (116 atoms): 1 s on one shared H100.", "rev-vdW-DF2 relaxation of a slab in our DFT code, 4 runs (116 atoms): 72 to 121 s each on 16 vCPUs (AMD EPYC).", "rev-vdW-DF2 single point on a slab in our DFT code, with a search for lower electronic states, 3 runs (116 atoms): 77 to 1,006 s each on 16 vCPUs (AMD EPYC).", "a search for a fragment's poses with the learned potential PET-MAD (121 atoms): 428 s on 16 vCPUs (AMD EPYC).", "a search for a step's saddles with the learned potential PET-MAD, 2 runs (122 to 138 atoms): 5,316 to 6,570 s each on 16 vCPUs (AMD EPYC).", "a search for a fragment's poses among spectators with the learned potential PET-MAD (137 atoms): 262 s on 16 vCPUs (AMD EPYC).", "rev-vdW-DF2 search for a saddle and its ends in our DFT code, with the learned potential PET-MAD choosing the steps (138 atoms): 36,270 s on 16 vCPUs (AMD EPYC).", "r²SCAN+rVV10 single point on a slab in our DFT code, with a search for lower electronic states (116 atoms): 572 s on 16 vCPUs (AMD EPYC).", "optB88-vdW single point on a slab in our DFT code, with a search for lower electronic states (116 atoms): 109 s on 16 vCPUs (AMD EPYC).", "RPBE single point on a slab in our DFT code, with a search for lower electronic states (116 atoms): 77 s on 16 vCPUs (AMD EPYC).", "rev-vdW-DF2 relaxation of a held top in our DFT code, with the learned potential PET-MAD choosing the steps (138 atoms): 883 s on 16 vCPUs (AMD EPYC)."]}